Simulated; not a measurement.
{"formula": "Fe2Ni5Pd5", "space_group": "C2/m", "property": "magnetic ground state among collinear orders", "method": {"name": "r²SCAN", "program": "dft", "known_error": "On metals of V to Ni other than oxides and halides in our tests, it told rightly whether a magnet has a net moment or is an antiferromagnet in 82 of 96, made strong magnets' net moments 14% too large on average, and gave moments to 13 of 22 that have no magnetic order. Its competing phases and elements may have used any of our builds. Put on one zero, their energies agreed within 0.13 meV per atom in nine of ten, but about one magnetic run in fifty ended in another state."}, "notes": ["The moments are spins alone, and a site's is that within a sphere whose radius is about 0.4 of its atom's shortest bond.", "A label such as Ni1 counts that element's sites, in the structure's order.", "Moments that are too large can reverse the polarisation's sign, as they do in iron.", "r²SCAN puts the magnetic metals Cr, Fe and Co too low in energy beside many of their compounds, so one that has been made can seem unstable, most of all where that element is among its competing phases.", "In our tests r²SCAN made most magnetic metals' net moments too large, a few by over half. A weak moment can be several times too large, and even a large one may not be real."], "caution": "Some of these results are doubtful; see the notes after them.", "structure": {"cell": {"a": 11.116, "b": 3.669, "c": 8.364, "beta": 116.34}, "sites": [["Fe", "4i", 0.4144, 0, 0.7412], ["Ni", "2a", 0, 0, 0], ["Ni", "4i", 0.0728, 0, 0.7466], ["Ni", "4i", 0.1675, 0, 0.4987], ["Pd", "2d", 0, 0.5, 0.5], ["Pd", "4i", 0.2457, 0, 0.2551], ["Pd", "4i", 0.3436, 0, 0.0083]], "relaxed_in": "r²SCAN", "starting_structure": "a calculated one from the Alexandria database"}, "values": {"magnetic_order": "ferromagnetic", "kind_of_order_is_decided_in_this_method": true, "net_moment_μB_per_formula_unit": 11.71, "magnetisation_T": 0.89, "site_moments_μB": {"Fe": 3.33, "Ni1": 0.92, "Ni2": 0.86, "Ni3": 0.83, "Pd1": 0.32, "Pd2": 0.27, "Pd3": 0.3}, "spin_polarisation_at_fermi_level_percent": -59, "list_of_orders": [{"order": "parallel spins", "energy_meV_per_magnetic_atom": 0}, {"order": "spins opposed in none of the Fe–Fe pairs at 3.67 Å, none at 3.88 Å, none at 4.46 Å and all at 5.17 Å", "energy_meV_per_magnetic_atom": 52}, {"order": "spins opposed in none of the Fe–Fe pairs at 3.67 Å, all at 3.88 Å, none at 4.46 Å and none at 5.17 Å", "energy_meV_per_magnetic_atom": 54}, {"order": "spins opposed in none of the Fe–Fe pairs at 3.67 Å, half at 3.88 Å, half at 4.46 Å and none at 5.17 Å", "energy_meV_per_magnetic_atom": 60}, {"order": "spins opposed in all of the Fe–Fe pairs at 3.67 Å, none at 3.88 Å, half at 4.46 Å and all at 5.17 Å", "energy_meV_per_magnetic_atom": 111}]}, "ground_state": {"method": "r²SCAN", "program": "dft", "energy_above_hull_meV_per_atom": 52}, "notes_on_the_results": {"notes": ["By their coarse meshes of k-points, the list's energies can be several meV off.", "The polarisation is averaged over about 0.1 eV, and is negative since it favours the minority spin.", "This is the lowest state found from 15 collinear starts. The list's distances and energies, per Fe or Ni atom, are from rougher runs with fewer k-points, on the structure relaxed from parallel spins. With the two compared states relaxed and with the full k-points, the best other state lies 51 meV per Fe or Ni atom higher. The list leaves out further states, from +65 up."]}}